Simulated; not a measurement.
{"formula": "Li6CuF8", "space_group": "I4/mmm", "property": "magnetic ground state among collinear orders", "method": {"name": "r²SCAN+U (U = 3 eV on Cu)", "program": "dft", "known_error": "It can choose the wrong order, or give one to a crystal that really has none, and on three antiferromagnets of divalent Cu in our tests, r²SCAN with a U made the strongest coupling 1.3 to 1.9 times the measured one. Its competing phases and elements may have used any of our builds. Put on one zero, their energies agreed within 0.13 meV per atom in nine of ten, but about one magnetic run in fifty ended in another state."}, "notes": ["The moments are spins alone, and a site's is that within a sphere whose radius is about 0.4 of its atom's shortest bond.", "A label such as F2 counts that element's sites, in the structure's order.", "In our tests on five chlorides and bromides, the gap in r²SCAN with a U was up to 1.5 eV too narrow. We have tested no fluoride, whose gap may be several eV too narrow.", "With a U, an order of the d orbitals can distort a crystal far more than it really does."], "caution": "Some of these results are doubtful; see the notes after them.", "values": {"magnetic_order": "antiferromagnetic", "kind_of_order_is_decided_in_this_method": true, "net_moment_μB_per_formula_unit": 0.0, "site_moments_μB": {"Cu": [0.8, -0.8], "F2": [0.06, -0.06]}, "list_of_orders": [{"order": "the ground state's order (spins opposed in all of the Cu–Cu pairs at 5.73 Å and none at 5.82 Å)", "energy_meV_per_magnetic_atom": -0.6}, {"order": "spins opposed in half of the Cu–Cu pairs at 5.73 Å and all at 5.82 Å", "energy_meV_per_magnetic_atom": -0.4}, {"order": "spins opposed in half of the Cu–Cu pairs at 5.73 Å and half at 5.82 Å", "energy_meV_per_magnetic_atom": -0.4}, {"order": "parallel spins", "energy_meV_per_magnetic_atom": 0}]}, "structure": {"cell": {"a": 5.821, "c": 7.973}, "sites": [["Li", "4c", 0, 0.5, 0], ["Li", "8f", 0.25, 0.25, 0.25], ["Cu", "2a", 0, 0, 0], ["F", "4d", 0, 0.5, 0.25], ["F", "4e", 0, 0, 0.2362], ["F", "8h", 0.2469, 0.2469, 0]], "relaxed_in": "r²SCAN+U (U = 3 eV on Cu)", "starting_structure": "a calculated one from the Materials Project"}, "ground_state": {"method": "r²SCAN+U", "program": "dft", "energy_above_hull_meV_per_atom": 39}, "notes_on_the_results": {"notes": ["By their coarse meshes of k-points, the list's energies can be several meV off.", "The lowest orders that were compared lie within 1 meV per magnetic atom of each other, so in this method the crystal would order only below about 10 K, if at all, unless other pairs of spins couple more strongly.", "The crystal's relaxation began in space group Fm-3m with 15 atoms in the primitive cell, and didn't keep that symmetry.", "Spins are opposed in all of the Cu–Cu pairs at 5.73 Å and in none at 5.82 Å. The spins form alternating (001) layers, 4.0 Å apart. In the usual cubic axes of the undistorted crystal, they are (100) layers.", "This is the lowest state found from five collinear starts. The list's distances and energies, per Cu, are from rougher runs with fewer k-points, on the structure relaxed from parallel spins. With the full k-points, and relaxed only where that promised a gain, this state lies 0.6 meV per Cu below parallel spins. Relaxing this order promised next to no gain, so its structure is the one to which the parallel start relaxed. The list leaves out the state without moments, which lies at +1049.", "The electrons with a U may settle in several states, and this is the lowest that a search found in this cell. The orbitals with a U have less symmetry than the starting structure, and the atoms were free to follow. A run that starts from free atoms' orbitals, with high parallel spins, ends instead in a metal. That lies 34 meV per atom above the lowest state that a search of the orbitals finds, with both on a starting guess that a learned potential had relaxed and DFT hadn't."]}}